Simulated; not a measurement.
{"subject": "Diffusion of one Sn adatom on Ag(100)", "series": ["Adatoms on Ag(100), in which the adatom changes", "Sn adatoms on metals' fcc (100) faces, in which the substrate's metal changes"], "substrate": "The cell has Ag₈₀ and one adatom, in 11.53 × 11.53 Å at 90°, and is 23.7 Å high. It was cut from the fcc crystal (a = 4.077 Å in r²SCAN+rVV10), with close-packed rows along x, and its lowest 32 atoms are held. The clean slab was relaxed in each semilocal method, also from one random shake, which found nothing lower by over 0.02 eV. No other reconstruction was tried, whatever the real face does.", "method": {"r²SCAN+rVV10": "Plane-wave PAW in the DFT code, with a cutoff of 450 eV (the middle of a smooth one), 3 × 3 k-points centred on Γ, Gaussian smearing of 0.15 eV extrapolated to zero, and a dipole correction. Sites and saddles were run without spin, unless a test of each found a lower magnetic state. Each site and saddle is converged to 0.03 eV/Å on DFT's own forces, and each saddle's DFT curvature along its path is negative or nearly zero, unless a doubt says otherwise. Forces had an SCF tolerance of 1e-6 eV an atom, which is looser than the default. Each energy had the default, and the program's search for lower electronic states.", "PBEsol": "Converged in the same way at its own lattice constant (-0.6%), with a cutoff of 420 eV. Its points began at r²SCAN+rVV10's, and it had no search of its own for other sites or paths.", "RPBE": "Converged in the same way at its own lattice constant (+3.3%), with a cutoff of 420 eV. Its points began at r²SCAN+rVV10's, and it had no search of its own for other sites or paths.", "search": "The learned potential PET-MAD-S v1.6.0, corrected to this case's 13 r²SCAN+rVV10 points, proposed the structures. From 4 unlike places it found 1 site and traced 1 path between sites, and 2 exchanges with one surface atom, of which DFT followed the lowest if it came within about 0.6 eV of the hops. Every energy here is DFT's, but which sites a saddle joins, and the stability of each point in other directions, rest on that corrected potential.", "left_out": "The energies have no zero-point or thermal part, and no spin–orbit coupling. The cell is neutral, and the surface has no defects but those named."}, "known_errors": ["Against 87 measured barriers on flat faces, mostly of metals, r²SCAN+rVV10's median error is 26% (0.08 eV), more often too high than too low, which misses our mark of 20%. Between cases that share an adatom or a substrate and differ by over 0.1 eV, it has the right order in 169 of 186 pairs, with a mean error of 47% of the mean difference. The measurements have errors too, and those of different laboratories sometimes differ severalfold. On the 67 that all three have, the median errors are 25% in r²SCAN+rVV10, 26% in PBEsol and 19% in RPBE.", "Against 26 measured adsorption energies of metal atoms, nearly all on metals, r²SCAN+rVV10's median error is 26% (0.53 eV; always guessing the measured median gives 15%), and it binds too strongly in 21. That misses our mark of 10%.", "A harder search from other starts, begun on another potential, was made for 24 random cases of this sort. It changed none of 31 barriers by over 0.03 eV, and 2 more had a value in only one of the searches. Rearranged structures are only met by chance, and it met one over 0.1 eV below the usual search's lowest in 1 of those cases. In one its lowest site was 1.6 eV (20%) higher.", "In 15 random cases on flat metals, two more layers with a finer k-mesh and more vacuum changed barriers by a mean of 0.01 eV (2% of their mean size) and at most 0.03 eV, and adsorption energies by a mean of 0.04 eV (1% or less of their mean size) and at most 0.14 eV. In 1 case the larger cell gave no barrier. In one more the two cells' lowest sites were unlike structures, 2.8 eV apart.", "In 11 random cases on flat metals, a wider cell changed barriers by a mean of 0.01 eV (3% of their mean size) and at most 0.07 eV, and adsorption energies by a mean of 0.04 eV (1% of their mean size) and at most 0.11 eV. In one more the two cells' lowest sites were unlike structures, 1.1 eV apart."], "meanings": "An adsorption energy is from the clean slab and the free atom, and is negative where the atom binds. A barrier for hopping is the highest saddle on the lowest route that was found from the adatom's lowest site to a copy of it, less that site's energy. A structure counts as rearranged, and not as a site, if an atom of the slab has left its place, or if the adatom lies over 2 Å below where it would touch the slab from above (by covalent radii). In an exchange the adatom takes a surface atom's place, and that atom becomes the adatom. Its barrier also counts from the lowest site.", "energies_eV": {"barrier for hopping, in the easiest direction": {"r²SCAN+rVV10": 0.612, "PBEsol": 0.626, "RPBE": 0.525}, "barrier for exchange with a surface atom": {"r²SCAN+rVV10": 0.583, "PBEsol": 0.612, "RPBE": 0.419}, "adsorption energy": {"r²SCAN+rVV10": -3.513, "PBEsol": -3.713, "RPBE": -2.76}}, "agreement_between_methods": ["The barrier for hopping spans 0.101 eV among these 3 methods, or 17% of their mean size.", "The adsorption energy spans 0.953 eV among these 3 methods, or 29% of their mean size.", "Of the easiest hop and exchange, exchange is lower in r²SCAN+rVV10 and RPBE, while the two lie within 0.02 eV in PBEsol.", "They agree on the sign of each energy that more than one of them gives."], "rates_per_second": {"about": "At 25, 100, 250 and 400 °C, for crossing one copy of that saddle from the site that its barrier counts from, by transition-state theory with no tunnelling or recrossing. Every method takes r²SCAN+rVV10's prefactors, which treat the adatom alone, on a held slab, as a quantum harmonic oscillator. The prefactors haven't been checked against measurements, and an error of 0.1 eV in a barrier changes a rate 49-fold at 25 °C and 5.6-fold at 400 °C.", "hopping, in the easiest direction": {"prefactor": "2.3e12, 2.3e12, 2.3e12, 2.3e12 (from vibrations of 2.6, 2.6 and 3.4 THz at the site, and 2.6 and 3.9 THz across the saddle)", "r²SCAN+rVV10": "1.0e2, 1.2e4, 2.9e6, 6.0e7", "PBEsol": "6.0e1, 8.1e3, 2.1e6, 4.7e7", "RPBE": "3.1e3, 1.9e5, 2.0e7, 2.7e8", "fastest_over_slowest": "51, 23, 9.4, 5.7"}, "exchange with a surface atom": {"prefactor": "2.3e12, 2.3e12, 2.3e12, 2.3e12 (assumed to be that for hopping in the easiest direction, so these rates may be tenfold off or more)", "r²SCAN+rVV10": "3.2e2, 3.1e4, 5.6e6, 9.9e7", "PBEsol": "1.0e2, 1.2e4, 2.9e6, 6.0e7", "RPBE": "1.9e5, 5.0e6, 2.1e8, 1.7e9", "fastest_over_slowest": "1.8e3, 4.0e2, 72, 28"}}, "routes_in_r²SCAN+rVV10": {"barrier for hopping, in the easiest direction": "Routes of this height span the whole plane. On the corrected potential one of them has 1 move, of 2.9 Å, and advances by (0.0, -2.9) Å.", "barrier for exchange with a surface atom": "On the corrected potential the Ag atom that is pushed out ends 4.1 Å from where the adatom was."}, "sites_and_saddles_in_r²SCAN+rVV10": {"lowest site": {"place": "a fourfold hollow", "nearest_neighbours_A": "4 Ag at 2.75", "height_over_the_clean_slab's_outermost_atom_A": 1.77, "most_displaced_atom_of_the_slab": "Ag, by 0.09 Å", "adatom's_Bader_charge_e": 0.3, "adatom's_Hirshfeld_moment_muB": 0.0, "change_in_the_work_function_eV": 0.07, "atoms_around_the_adatom_A": "Sn 0.00 0.00 0.00; Ag -1.50 1.50 -1.75; Ag -1.50 -1.50 -1.75; Ag 1.50 1.50 -1.75; Ag 1.50 -1.50 -1.75; Ag 0.00 0.00 -3.77"}, "saddle of the hop": {"energy_over_the_lowest_site_eV": 0.612, "place": "a bridge", "nearest_neighbours_A": "2 Ag at 2.63", "height_over_the_clean_slab's_outermost_atom_A": 2.02, "most_displaced_atom_of_the_slab": "Ag, by 0.16 Å", "adatom's_Bader_charge_e": 0.31, "adatom's_Hirshfeld_moment_muB": 0.0, "change_in_the_work_function_eV": 0.0, "adatom's_rough_share_of_the_motion_along_the_path": 0.94, "atoms_around_the_adatom_A": "Sn 0.00 0.00 0.00; Ag -1.58 0.00 -2.11; Ag 1.58 0.00 -2.11; Ag -1.43 -2.84 -1.97; Ag -1.43 2.84 -1.97; Ag 1.44 -2.84 -1.97; Ag 1.44 2.84 -1.97"}, "saddle of the exchange": {"energy_over_the_lowest_site_eV": 0.583, "nearest_neighbours_A": "1 Ag at 2.66, 2 Ag at 2.67, 1 Ag at 2.93", "height_over_the_clean_slab's_outermost_atom_A": 1.23, "most_displaced_atom_of_the_slab": "Ag, by 1.77 Å, with its neighbours 2 Ag at 2.64, 1 Sn at 2.66, 1 Ag at 2.87, 1 Ag at 3.08 Å", "adatom's_Bader_charge_e": 0.31, "adatom's_Hirshfeld_moment_muB": 0.0, "change_in_the_work_function_eV": 0.06, "adatom's_rough_share_of_the_motion_along_the_path": 0.39, "atoms_around_the_adatom_A": "Sn 0.00 0.00 0.00; Ag -1.88 -1.88 -0.09; Ag -1.09 2.10 -1.24; Ag 2.10 -1.09 -1.24; Ag 1.90 1.90 -1.19; Ag 0.44 0.44 -3.15; Ag -2.39 0.53 -3.21; Ag 0.53 -2.38 -3.21"}, "end of the exchange": {"nearest_neighbours_A": "1 Ag at 2.74, 1 Ag at 2.85, 1 Ag at 2.86, 1 Ag at 2.97, 2 Ag at 2.99, 1 Ag at 3.03, 1 Ag at 3.04, 1 Ag at 3.10", "height_over_the_clean_slab's_outermost_atom_A": 0.22, "most_displaced_atom_of_the_slab": "Ag, by 2.78 Å, with its neighbours 1 Sn at 2.74, 1 Ag at 2.74, 2 Ag at 2.77 Å", "place": "in the place of the atom that it pushed out", "adatom's_Bader_charge_e": 0.24, "adatom's_Hirshfeld_moment_muB": 0.0, "change_in_the_work_function_eV": -0.07, "atoms_around_the_adatom_A": "Sn 0.00 0.00 0.00; Ag -1.56 -1.56 1.61; Ag 2.85 -0.08 -0.20; Ag -0.08 2.85 -0.20; Ag 1.37 1.37 -2.25; Ag -1.51 1.33 -2.20; Ag 1.33 -1.51 -2.21; Ag -0.07 -3.03 -0.19; Ag -3.03 -0.06 -0.19; Ag -1.52 -1.52 -2.22; Ag 2.81 2.81 -0.22; Ag 2.80 -2.97 -0.22; Ag -2.98 2.80 -0.22"}}, "clean_surface": {"work_function_eV": {"r²SCAN+rVV10": 4.29, "PBEsol": 4.39, "RPBE": 4.06}, "top_layer's_d_band_centre_from_the_Fermi_level_eV": {"r²SCAN+rVV10": {"Ag": -4.38}}}, "free_atom": {"moment_muB": {"r²SCAN+rVV10": 2.0, "PBEsol": 2.0, "RPBE": 2.0}, "has_fractional_occupations_in": ["PBEsol"]}, "run_times": ["r²SCAN+rVV10 relaxation of a bulk metal in the DFT code (1 atoms): 8 s on 8 vCPUs (AMD EPYC).", "r²SCAN+rVV10 relaxation of a clean slab (80 atoms): 456 s on 16 vCPUs (AMD EPYC).", "search for sites and paths on the learned potential PET-MAD-S v1.6.0 (81 atoms): 183 s on 8 vCPUs (AMD EPYC).", "r²SCAN+rVV10 single points that steer the search in the DFT code, 2 runs (81 atoms): 15 to 17 s each on one H100.", "search for sites and paths on the learned potential PET-MAD-S v1.6.0, corrected to the DFT points so far, 2 runs (81 atoms): 233 to 239 s each on 8 vCPUs (AMD EPYC).", "r²SCAN+rVV10 points that settle a minimum, and its search for lower states, in the DFT code, 2 runs (81 atoms): 36 to 50 s each on one H100.", "r²SCAN+rVV10 points that settle a saddle, and its search for lower states, in the DFT code, 2 runs (81 atoms): 56 to 63 s each on one H100.", "r²SCAN+rVV10 single point of a clean slab, with the search for lower states, in the DFT code (80 atoms): 440 s on 16 vCPUs (AMD EPYC).", "r²SCAN+rVV10 states of a free atom in the DFT code (1 atoms): 148 s on 8 vCPUs (AMD EPYC).", "r²SCAN+rVV10 single points for the adatom's vibrations in the DFT code, 2 runs (81 atoms): 27 to 30 s each on one H100.", "PBEsol relaxation of a bulk metal in the DFT code (1 atoms): 8 s on 8 vCPUs (AMD EPYC).", "PBEsol relaxation of a clean slab, 2 runs (80 atoms): 26 to 237 s each on 16 vCPUs (AMD EPYC).", "PBEsol single point of a clean slab, with the search for lower states, in the DFT code (80 atoms): 247 s on 16 vCPUs (AMD EPYC).", "PBEsol states of a free atom in the DFT code (1 atoms): 70 s on 8 vCPUs (AMD EPYC).", "PBEsol points that settle a minimum, and its search for lower states, in the DFT code (81 atoms): 44 s on one H100.", "PBEsol points that settle a saddle, and its search for lower states, in the DFT code, 2 runs (81 atoms): 31 to 45 s each on one H100.", "RPBE relaxation of a bulk metal in the DFT code (1 atoms): 8 s on 8 vCPUs (AMD EPYC).", "RPBE relaxation of a clean slab, 2 runs (80 atoms): 24 to 261 s each on 16 vCPUs (AMD EPYC).", "RPBE single point of a clean slab, with the search for lower states, in the DFT code (80 atoms): 280 s on 16 vCPUs (AMD EPYC).", "RPBE states of a free atom in the DFT code (1 atoms): 39 s on 8 vCPUs (AMD EPYC).", "RPBE points that settle a minimum, and its search for lower states, in the DFT code (81 atoms): 31 s on one H100.", "RPBE points that settle a saddle, and its search for lower states, in the DFT code, 2 runs (81 atoms): 31 to 42 s each on one H100."]}